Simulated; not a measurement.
{"material": "amorphous Y₂O₃ on monolayer MoS₂", "family": "amorphous insulators on monolayer channels", "design": {"channel": "MoS2", "host": "Y", "guest": null, "share": 0.3, "nitrogen": 0}, "what": "one periodic stack of partly crystallised Y₂O₃ and monolayer MoS₂, with two interfaces", "formula": "Mo12Y44H8O70S24", "method": "A stack is periodic, with one perfect trigonal prismatic sheet of 12 formula units between the two faces of a film of the insulator. The film was melted and quenched alone by the learned potential PET-MAD, with every mass set to 25 u, and four hydrogens on each face, which extra anions balance (two H₂O in an oxide). Restraints kept it within 21 Å, the anions apart, and each hydrogen on an anion near its face. That potential, with D3's dispersion, laid the sheet on the film and set the stack's height. Then r²SCAN+rVV10 relaxed its atoms for up to about eight steps at Γ, and r²SCAN at one other k-point lined up the sheet and the film's middle by the potentials at their atoms. The insulator's edges are medians over 6 cells of the glass alone, which PET-MAD quenched and r²SCAN relaxed. They are from PBE0 with 1/ε∞ of exact exchange, in one snapshot of PET-MAD's zero-point and 300 K vibrations. The sheet is cut from the 2H crystal, as r²SCAN+rVV10 relaxes that. Its edges are the free sheet's in HSE06, each moved as spin–orbit coupling moves r²SCAN's. The code is our DFT code, but for the crystal, the spin–orbit shifts and the glass's ε∞, which are VASP's.", "check_against_measurements": {"summary": "This method failed its check, against 20 barriers for holes by photoemission on MoS₂ and WS₂ of one or more layers. A change of insulator was 1.31 eV off (root mean square), where 0.5 was allowed and predicting no change gives 1.28. The values were 1.0 eV off, and the worst, one each of TiO₂ and ZnO, 2.5 eV. Three changes of channel on silica were 0.95 eV off, against 0.57. Six conduction edges by internal photoemission were from 0.4 eV too low to 1.4 eV too high. These figures are from before hydrogen was tethered to the anions in the melt. The channel's gap, which the barrier for electrons subtracts, is unchecked, as are the density, the permittivity and the bonds.", "properties": {}}, "caveats": ["The barriers rest on the dipoles of the film's faces, which the potential and the assumed amount of hydrogen set, and the standard errors leave that out. The potential feels no long-range field, and nothing keeps a film unpolarised. So a stack's barriers are for the film's middle, between faces whose own can differ by 2 eV. An insulator that is grown on a sheet may meet it quite differently, and its screening of the sheet's gap isn't included.", "A stack has a gap if r²SCAN gives it over 0.3 eV at its one k-point. The others are averaged in, and the mean is unsound if they are the majority.", "By our own rule, a cell is partly crystallised if its cations' strongest Bragg peak is over half a perfect crystal's. Glassy ones have 0.15 to 0.4 of it, and some lie between.", "The hybrid's gaps of these glasses can miss those of real films by about 2 eV either way. Silica's is 9.9 eV against a measured 8.9 (Afanas'ev and Stesmans, 2000).", "The quick quench leaves defects in some films, such as molecules of water, or silicon with under four anions."], "caution": "Some of these results are doubtful; see the notes after them.", "this_stack": {"electron_barrier_ev": 3.281, "hole_barrier_ev": 0.094, "r2scan_gap_at_one_k_point_ev": 1.199}, "mean_of_all_stacks": {"electron_barrier_ev": 3.442, "hole_barrier_ev": -0.067, "percent_with_a_gap": 93.75}, "partly_crystallised": true, "strongest_bragg_peak_of_the_cations": 0.616, "closest_pair_across_without_hydrogen": {"atoms": "S–O", "angstrom": 2.97}, "hydrogens_on_no_anion": 0, "oxygens_with_two_or_more_hydrogens": 0, "quench_ps": 15.0, "structure_from_learned_potential": {"lattice_angstrom": [[11.0, 0.0, 0.0], [-5.5, 9.526, 0.0], [0.0, 0.0, 24.255]], "sites_fractional": [["Mo", 0.1835, 0.6728, 0.0483], ["S", 0.8527, 0.34, 0.9845], ["S", 0.8505, 0.3386, 0.1131], ["Mo", 0.3504, 0.0055, 0.0479], ["S", 0.0173, 0.6735, 0.9846], ["S", 0.0173, 0.6714, 0.1126], ["Mo", 0.1849, 0.1717, 0.0494], ["S", 0.8527, 0.8395, 0.9893], ["S", 0.8515, 0.8391, 0.1145], ["Mo", 0.3507, 0.5048, 0.0487], ["S", 0.0176, 0.1715, 0.986], ["S", 0.0199, 0.1744, 0.1143], ["Mo", 0.5168, 0.8392, 0.0488], ["S", 0.1841, 0.5047, 0.985], ["S", 0.1849, 0.5074, 0.1128], ["Mo", 0.5189, 0.3399, 0.0482], ["S", 0.1832, 0.0049, 0.9849], ["S", 0.1874, 0.007, 0.1136], ["Mo", 0.6842, 0.671, 0.0504], ["S", 0.3506, 0.3386, 0.9844], ["S", 0.3525, 0.3393, 0.1128], ["Mo", 0.8524, 0.0076, 0.0509], ["S", 0.5185, 0.6725, 0.9849], ["S", 0.516, 0.6712, 0.1128], ["Mo", 0.6857, 0.1736, 0.0482], ["S", 0.3502, 0.8383, 0.9841], ["S", 0.3494, 0.84, 0.1122], ["Mo", 0.8521, 0.5055, 0.0492], ["S", 0.5186, 0.1728, 0.9839], ["S", 0.5182, 0.173, 0.1108], ["Mo", 0.0204, 0.8396, 0.0503], ["S", 0.6883, 0.5085, 0.9861], ["S", 0.6845, 0.5043, 0.1137], ["Mo", 0.0173, 0.3385, 0.0495], ["S", 0.6864, 0.0055, 0.985], ["S", 0.6839, 0.008, 0.1136], ["Y", 0.8748, 0.7236, 0.6851], ["Y", 0.0052, 0.213, 0.5886], ["O", 0.0079, 0.3876, 0.4411], ["O", 0.4908, 0.5128, 0.5887], ["O", 0.8038, 0.2446, 0.2803], ["O", 0.3946, 0.2261, 0.3323], ["O", 0.5136, 0.6412, 0.8043], ["O", 0.2228, 0.4298, 0.8249], ["O", 0.0853, 0.2256, 0.3484], ["Y", 0.2849, 0.6291, 0.3876], ["O", 0.4502, 0.2611, 0.6377], ["O", 0.0576, 0.139, 0.7328], ["O", 0.3326, 0.9713, 0.6004], ["Y", 0.3452, 0.6696, 0.846], ["O", 0.5461, 0.7787, 0.4139], ["Y", 0.3729, 0.8643, 0.5341], ["O", 0.917, 0.1229, 0.5083], ["O", 0.6851, 0.7499, 0.5142], ["O", 0.7914, 0.0944, 0.4074], ["Y", 0.9635, 0.9927, 0.3414], ["Y", 0.928, 0.4535, 0.6455], ["O", 0.297, 0.7871, 0.3267], ["Y", 0.1495, 0.9162, 0.431], ["O", 0.5072, 0.142, 0.2404], ["O", 0.9189, 0.3632, 0.5595], ["O", 0.3692, 0.5666, 0.6896], ["O", 0.1503, 0.8266, 0.5103], ["O", 0.665, 0.7222, 0.6758], ["O", 0.0275, 0.6332, 0.7068], ["O", 0.2669, 0.4187, 0.2374], ["Y", 0.1004, 0.9219, 0.5801], ["O", 0.3766, 0.033, 0.7143], ["O", 0.811, 0.8523, 0.8686], ["O", 0.9216, 0.7831, 0.7763], ["Y", 0.0612, 0.5806, 0.5011], ["O", 0.3674, 0.0207, 0.407], ["O", 0.1686, 0.6576, 0.5974], ["Y", 0.4249, 0.0108, 0.8017], ["Y", 0.645, 0.3039, 0.3134], ["O", 0.5195, 0.9005, 0.6624], ["O", 0.3168, 0.4385, 0.414], ["O", 0.6694, 0.2852, 0.4096], ["Y", 0.1222, 0.2518, 0.4531], ["O", 0.4899, 0.8229, 0.2239], ["O", 0.7747, 0.5291, 0.6325], ["Y", 0.2927, 0.5487, 0.6058], ["Y", 0.5584, 0.996, 0.4093], ["O", 0.2898, 0.6722, 0.4755], ["Y", 0.2897, 0.6349, 0.2529], ["Y", 0.6792, 0.8471, 0.6035], ["O", 0.8743, 0.8025, 0.5937], ["O", 0.3154, 0.7647, 0.7652], ["O", 0.3472, 0.3269, 0.7356], ["O", 0.2267, 0.3851, 0.536], ["Y", 0.7945, 0.5563, 0.4105], ["Y", 0.7231, 0.5841, 0.5533], ["O", 0.0914, 0.3809, 0.6509], ["Y", 0.7138, 0.6493, 0.8164], ["O", 0.1025, 0.8934, 0.6694], ["Y", 0.8005, 0.2428, 0.4851], ["Y", 0.6676, 0.0301, 0.2595], ["Y", 0.2474, 0.8063, 0.6761], ["O", 0.5404, 0.4348, 0.4902], ["O", 0.1635, 0.1397, 0.6024], ["O", 0.5964, 0.4884, 0.3579], ["Y", 0.7073, 0.9901, 0.8488], ["Y", 0.4624, 0.6036, 0.4907], ["O", 0.4614, 0.7392, 0.5632], ["Y", 0.0539, 0.6861, 0.7976], ["O", 0.1348, 0.6108, 0.8632], ["O", 0.7553, 0.9263, 0.7694], ["Y", 0.9425, 0.3222, 0.3507], ["Y", 0.5316, 0.7708, 0.7294], ["Y", 0.0017, 0.3813, 0.8483], ["O", 0.5839, 0.0397, 0.5007], ["Y", 0.3834, 0.3449, 0.8254], ["Y", 0.2448, 0.1261, 0.6878], ["O", 0.6792, 0.5141, 0.7442], ["O", 0.1845, 0.9278, 0.8237], ["O", 0.5761, 0.4808, 0.876], ["O", 0.8438, 0.5347, 0.4959], ["O", 0.8614, 0.4912, 0.828], ["O", 0.1079, 0.9119, 0.3299], ["O", 0.02, 0.0185, 0.4293], ["O", 0.8519, 0.4913, 0.3326], ["Y", 0.3652, 0.2925, 0.5565], ["Y", 0.3112, 0.3707, 0.3245], ["O", 0.4824, 0.8942, 0.8627], ["Y", 0.6259, 0.7065, 0.3432], ["O", 0.7422, 0.2652, 0.6846], ["O", 0.0506, 0.681, 0.4109], ["O", 0.1247, 0.514, 0.3218], ["Y", 0.0543, 0.6796, 0.3195], ["Y", 0.1786, 0.3876, 0.7343], ["O", 0.9638, 0.3469, 0.7608], ["O", 0.4094, 0.6019, 0.3168], ["Y", 0.5284, 0.4762, 0.6781], ["O", 0.1889, 0.1576, 0.8607], ["O", 0.8175, 0.7734, 0.3927], ["Y", 0.8346, 0.1297, 0.7223], ["O", 0.7607, 0.9106, 0.2972], ["O", 0.1427, 0.7188, 0.2328], ["O", 0.5582, 0.0562, 0.3256], ["O", 0.925, 0.1524, 0.8533], ["O", 0.6616, 0.1101, 0.7855], ["Y", 0.3404, 0.0054, 0.3099], ["Y", 0.5342, 0.1099, 0.649], ["Y", 0.7106, 0.3376, 0.7724], ["Y", 0.8, 0.9241, 0.458], ["O", 0.4984, 0.2325, 0.8138], ["Y", 0.9967, 0.0045, 0.8072], ["Y", 0.4591, 0.2721, 0.4235], ["O", 0.8221, 0.0604, 0.6339], ["O", 0.2746, 0.1673, 0.4792], ["H", 0.0971, 0.711, 0.198], ["H", 0.5146, 0.8046, 0.1879], ["H", 0.4888, 0.1672, 0.2046], ["H", 0.2086, 0.3517, 0.2101], ["H", 0.8357, 0.8505, 0.9068], ["H", 0.611, 0.4205, 0.888], ["H", 0.1937, 0.9679, 0.86], ["H", 0.1377, 0.1955, 0.8796]]}, "structure_after_r2scan": {"lattice_angstrom": [[11.0, 0.0, 0.0], [-5.5, 9.526, 0.0], [0.0, 0.0, 24.255]], "sites_fractional": [["Mo", 0.2671, 0.7626, 0.0451], ["S", 0.9327, 0.4267, 0.9799], ["S", 0.9333, 0.4293, 0.1089], ["Mo", 0.4336, 0.0956, 0.046], ["S", 0.1013, 0.7635, 0.98], ["S", 0.0991, 0.7614, 0.1084], ["Mo", 0.2664, 0.2619, 0.0461], ["S", 0.9375, 0.932, 0.9823], ["S", 0.9336, 0.9285, 0.1099], ["Mo", 0.4331, 0.5943, 0.046], ["S", 0.0996, 0.2611, 0.9809], ["S", 0.099, 0.2624, 0.1098], ["Mo", 0.5983, 0.9278, 0.046], ["S", 0.2687, 0.5963, 0.9808], ["S", 0.2655, 0.5949, 0.1099], ["Mo", 0.6002, 0.4293, 0.0447], ["S", 0.2681, 0.0959, 0.9813], ["S", 0.267, 0.0954, 0.1107], ["Mo", 0.7677, 0.7619, 0.0447], ["S", 0.4311, 0.4275, 0.9813], ["S", 0.4343, 0.4282, 0.1102], ["Mo", 0.9326, 0.0957, 0.0457], ["S", 0.5983, 0.7613, 0.9811], ["S", 0.6022, 0.7612, 0.1092], ["Mo", 0.766, 0.2614, 0.0453], ["S", 0.433, 0.9299, 0.9814], ["S", 0.4325, 0.9286, 0.1103], ["Mo", 0.9334, 0.5954, 0.0439], ["S", 0.5995, 0.2615, 0.9807], ["S", 0.6012, 0.264, 0.1096], ["Mo", 0.1016, 0.9294, 0.0457], ["S", 0.7669, 0.5957, 0.9798], ["S", 0.7678, 0.5955, 0.109], ["Mo", 0.1, 0.4287, 0.0448], ["S", 0.7644, 0.0932, 0.9811], ["S", 0.7651, 0.0951, 0.1105], ["Y", 0.8549, 0.7003, 0.6853], ["Y", 0.9806, 0.187, 0.5898], ["O", 0.9814, 0.3605, 0.4423], ["O", 0.4673, 0.4891, 0.5902], ["O", 0.7725, 0.2124, 0.2815], ["O", 0.3676, 0.2027, 0.3319], ["O", 0.484, 0.6087, 0.8054], ["O", 0.2001, 0.4061, 0.826], ["O", 0.0548, 0.1946, 0.3474], ["Y", 0.2574, 0.6035, 0.3889], ["O", 0.4277, 0.2351, 0.6385], ["O", 0.0346, 0.1113, 0.735], ["O", 0.3083, 0.9446, 0.602], ["Y", 0.3193, 0.644, 0.8459], ["O", 0.5182, 0.7542, 0.416], ["Y", 0.3467, 0.8378, 0.535], ["O", 0.8909, 0.0976, 0.5095], ["O", 0.6604, 0.7257, 0.516], ["O", 0.7645, 0.0699, 0.4081], ["Y", 0.933, 0.9621, 0.3425], ["Y", 0.9051, 0.4281, 0.6467], ["O", 0.2664, 0.7578, 0.3232], ["Y", 0.1179, 0.8855, 0.4322], ["O", 0.4733, 0.1002, 0.2393], ["O", 0.8974, 0.3384, 0.5613], ["O", 0.3437, 0.5429, 0.691], ["O", 0.1231, 0.7989, 0.5117], ["O", 0.6429, 0.6975, 0.6791], ["O", 0.0035, 0.6072, 0.709], ["O", 0.2425, 0.3962, 0.2354], ["Y", 0.0771, 0.8983, 0.5809], ["O", 0.3538, 0.0069, 0.716], ["O", 0.7924, 0.829, 0.872], ["O", 0.9049, 0.7623, 0.7769], ["Y", 0.036, 0.5523, 0.5037], ["O", 0.335, 0.9902, 0.4077], ["O", 0.1417, 0.6297, 0.5992], ["Y", 0.4038, 0.9866, 0.8029], ["Y", 0.6163, 0.2751, 0.3157], ["O", 0.4987, 0.8762, 0.6649], ["O", 0.2901, 0.41, 0.4138], ["O", 0.6355, 0.2532, 0.4115], ["Y", 0.0962, 0.2256, 0.4548], ["O", 0.4674, 0.7903, 0.2196], ["O", 0.7495, 0.5033, 0.6342], ["Y", 0.2674, 0.5218, 0.6071], ["Y", 0.5327, 0.9768, 0.4122], ["O", 0.2631, 0.6445, 0.4771], ["Y", 0.2644, 0.611, 0.2543], ["Y", 0.6542, 0.8197, 0.605], ["O", 0.8507, 0.7765, 0.595], ["O", 0.2882, 0.7393, 0.768], ["O", 0.3264, 0.3035, 0.7356], ["O", 0.2014, 0.359, 0.5372], ["Y", 0.7693, 0.5285, 0.4124], ["Y", 0.6986, 0.5587, 0.5543], ["O", 0.0666, 0.3531, 0.6526], ["Y", 0.6937, 0.6393, 0.8134], ["O", 0.08, 0.8683, 0.6698], ["Y", 0.7764, 0.2199, 0.4872], ["Y", 0.6332, 0.9984, 0.2633], ["Y", 0.2222, 0.7795, 0.6771], ["O", 0.515, 0.4134, 0.4908], ["O", 0.1405, 0.1154, 0.6041], ["O", 0.5725, 0.4613, 0.3611], ["Y", 0.6881, 0.9674, 0.8503], ["Y", 0.4376, 0.5802, 0.4922], ["O", 0.4355, 0.7142, 0.5653], ["Y", 0.0326, 0.6626, 0.7995], ["O", 0.1121, 0.5876, 0.8679], ["O", 0.7331, 0.8949, 0.7734], ["Y", 0.9147, 0.2925, 0.3521], ["Y", 0.5048, 0.7437, 0.7304], ["Y", 0.98, 0.3566, 0.8485], ["O", 0.5591, 0.0152, 0.5034], ["Y", 0.3793, 0.3365, 0.8233], ["Y", 0.2223, 0.1005, 0.6889], ["O", 0.6533, 0.486, 0.7474], ["O", 0.1643, 0.9074, 0.8265], ["O", 0.58, 0.4673, 0.8749], ["O", 0.816, 0.5021, 0.4975], ["O", 0.8451, 0.4614, 0.8293], ["O", 0.0762, 0.8797, 0.33], ["O", 0.9929, 0.993, 0.4301], ["O", 0.8246, 0.4577, 0.3353], ["Y", 0.3412, 0.2677, 0.5576], ["Y", 0.2775, 0.343, 0.3242], ["O", 0.4625, 0.8672, 0.8648], ["Y", 0.597, 0.6763, 0.347], ["O", 0.7193, 0.2386, 0.6863], ["O", 0.0258, 0.6531, 0.4112], ["O", 0.0995, 0.4833, 0.3233], ["Y", 0.0248, 0.6476, 0.3198], ["Y", 0.1551, 0.3595, 0.7353], ["O", 0.9392, 0.3157, 0.7619], ["O", 0.3833, 0.5755, 0.3176], ["Y", 0.5078, 0.4507, 0.6786], ["O", 0.18, 0.1477, 0.8588], ["O", 0.7917, 0.7469, 0.3951], ["Y", 0.8105, 0.0998, 0.7229], ["O", 0.7274, 0.878, 0.2991], ["O", 0.0941, 0.6597, 0.2301], ["O", 0.5278, 0.0317, 0.3282], ["O", 0.9072, 0.1288, 0.8587], ["O", 0.6398, 0.0823, 0.7872], ["Y", 0.3095, 0.98, 0.3132], ["Y", 0.5105, 0.0841, 0.6504], ["Y", 0.6915, 0.3129, 0.7731], ["Y", 0.7728, 0.9005, 0.4593], ["O", 0.4792, 0.2087, 0.8152], ["Y", 0.9815, 0.983, 0.8099], ["Y", 0.4306, 0.2532, 0.4241], ["O", 0.7997, 0.0319, 0.6358], ["O", 0.2488, 0.1435, 0.4807], ["H", 0.0438, 0.6457, 0.1962], ["H", 0.52, 0.7543, 0.2008], ["H", 0.451, 0.1221, 0.2036], ["H", 0.1775, 0.3289, 0.2095], ["H", 0.8235, 0.8262, 0.9088], ["H", 0.6259, 0.4126, 0.8801], ["H", 0.1849, 0.9672, 0.8586], ["H", 0.1289, 0.1914, 0.8734]]}, "definitions": "The barrier for holes is the channel's valence edge less the insulator's, and that for electrons is the insulator's conduction edge less the channel's. By our own rule, the glass's valence edge passes over one filled level for every 20 anions, which in oxides usually puts it 0.2 to 0.7 eV under the highest, and with nitrogen can put it further. Its conduction edge passes over up to as many empty levels that are spread over fewer than ten atoms.", "notes_on_the_results": {"caveats": ["Half or more of this design's stacks partly crystallised, so its mean barriers aren't those of a wholly amorphous insulator."]}, "run_times": ["r²SCAN and HSE06 on the channel in our DFT code, 2 runs (3 to 12 atoms): 8 to 30 s each on 16 vCPUs (AMD EPYC, Intel Xeon).", "melt, quench and vibrations of the glass with PET-MAD, 6 runs (100 atoms): 794 to 1,457 s each on 4 vCPUs (AMD EPYC, Intel Xeon).", "r²SCAN relaxation of the glass in our DFT code, 6 runs (100 atoms): 71 to 793 s each on 16 vCPUs (AMD EPYC, Intel Xeon).", "levels of the glass in our DFT code, once with HSE06 and twice with dielectric-dependent PBE0, 6 runs (100 atoms): 268 to 374 s each on 16 vCPUs (AMD EPYC, Intel Xeon).", "melt and quench of the film with PET-MAD, 16 runs (122 atoms): 1,244 to 1,571 s each on 4 vCPUs (AMD EPYC).", "relaxation of the sheet on the film with PET-MAD and D3, 16 runs (158 atoms): 456 to 550 s each on 4 vCPUs (AMD EPYC).", "r²SCAN+rVV10 relaxation of the stack in our DFT code, 16 runs (158 atoms): 63 to 151 s each on 16 vCPUs (AMD EPYC)."]}